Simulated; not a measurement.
{"material": "amorphous SiO₂/largely crystalline HfO₂ with an oxide layer of 75% P and 25% Po", "family": "dipole layers between amorphous silica and largely crystalline hafnia", "design": {"dopant": "P", "codopant": "Po", "share": 25}, "added_cations_1e14_per_cm2": {"P": 5.44, "Po": 1.81}, "method": "Learned potentials made this structure. NEP89 quenched the two films, and PET-MAD relaxed them, and then, with every mass set to 25 u, melted the middle of the stack at 5000 K, held it at 3200 K for 4.5 ps, cooled it to 1400 K in 9 ps and then to 100 K, and relaxed it. r²SCAN at 500 eV (PAW, Γ point, dipole correction) then relaxed it for up to 12 steps, towards 0.12 eV/Å. Atoms tagged 0 stayed where the potentials put them, and those tagged 2 moved as one body. The undoped stacks' and crystalline oxides' values were calculated beforehand in the DFT code, with the same PAW files. A threshold shift is the vacuum step of a blank, which is the same stack with a layer of HfO₂, less this stack's. In trials with P alone, no chain of bonds joined the silica to the hafnia in 3 of 16 cells. The shift of such a cell is that of two separate faces with the oxide between them, and not of a bonded gate stack.", "check_against_measurements": "This method missed its check: for six elements, differences between mean shifts were 0.32 V off, where 0.25 was allowed and predicting no change gives 0.44. That supports a large change's direction, and not its size. The other quantities are unchecked. No measured shift was compared for P. No measured shift was compared for Po.", "limits": "There is no silicon channel, gate metal or fixed charge, and the layer was put at the interface by hand. The potentials have no explicit long-range electrostatics. PET-MAD's energies favour large dipoles more than r²SCAN's do, so it probably exaggerates differences between layers. The slab's free faces can set its gap. The melt's height is fixed by an assumed volume for each oxide, which the added thickness mostly repeats.", "note": "This is one small glass. Its step scatters from glass to glass by 0.6 to 1.2 V, depending on the layer, so only the mean of many is a prediction. A state's shares are as the DFT code divides it among the atoms, and another division would give other shares.", "zero_of_the_shifts": "The blank only adds HfO₂ to HfO₂, which should shift nothing, yet its vacuum step lies 0.26 ± 0.05 V from that of the stack with no layer, for an unknown cause. So the zero of these shifts is unsure by about that much, and those from the blank were mostly more negative than the measured ones.", "threshold_shift_of_all_cells_V": {"mean": -1.216, "standard_error": 0.086, "cells": 121, "mean_from_the_stack_with_no_layer": -0.967}, "r2SCAN": {"vacuum_step_hafnia_less_silica_eV": 0.884, "slab_gap_eV": 1.855, "highest_filled_state_shares": {"O": 0.95, "Si": 0.0, "Hf": 0.05, "Po": 0.0, "P": 0.0}, "lowest_empty_state_shares": {"O": 0.48, "Si": 0.02, "Hf": 0.01, "Po": 0.48, "P": 0.02}, "threshold_shift_V": -2.725, "largest_force_left_eV_per_angstrom": 1.113, "dopants": {"P": {"effective_coordination_number": 3.85, "oxygen_bond_angstrom": 1.533, "share_of_its_oxygens_on_Si": 0.1, "share_of_its_oxygens_on_Hf": 0.57}, "Po": {"effective_coordination_number": 3.52, "oxygen_bond_angstrom": 2.069, "share_of_its_oxygens_on_Si": 0.38, "share_of_its_oxygens_on_Hf": 0.12}}, "Si_O_Si_bridges": 45, "oxygens_on_one_Si": 6, "O_O_bonds": 0}, "structure_from_the_learned_potentials": {"cell_angstrom": [10.5, 10.5, 30.0], "elements": "O Si O Si O O Si Si O Si O Si O O O O Si O O O O Si Si O O O Si O O O O O Si O O O O Si O O O O Si O O Si Si Si O O O Si O O Si O O O O O O Si Si O O O O O Si Si Si Si O Hf O O Hf O O O Hf Hf O O O Hf O Hf O Hf O O Hf O O O O Hf O O O O O Hf Hf O O Hf Hf O O Hf Hf O Hf O O Hf O O O O O O O O Hf O Hf O Hf O O O O O O Hf O O O Hf Hf Hf Po Po O P O O O O O O O O P O P P O O O P O P O O O O O", "tags": "001110000111110001010111100110010101011101101011111100110110000000000011112222222112121111212222121111112121222222222121111222211122121211112111111111111111111111111111111", "positions_angstrom": [[10.264, 2.8, 5.308], [2.263, 7.018, 6.853], [4.795, 6.289, 11.056], [4.409, 4.78, 14.199], [3.184, 8.235, 10.913], [3.798, 2.827, 8.097], [10.419, 5.594, 7.348], [8.931, 3.667, 5.817], [3.517, 6.931, 5.85], [4.71, 7.909, 11.28], [4.509, 1.049, 9.98], [3.719, 2.436, 9.653], [8.452, 4.383, 11.496], [5.514, 8.894, 10.298], [2.628, 7.058, 8.433], [5.298, 7.05, 7.673], [6.586, 6.3, 8.266], [3.624, 5.403, 15.419], [7.691, 7.498, 8.331], [9.07, 6.762, 10.476], [1.378, 5.684, 6.669], [1.285, 1.703, 11.294], [6.298, 7.058, 13.455], [9.037, 2.463, 9.747], [0.642, 0.234, 10.912], [4.754, 1.205, 6.156], [3.985, 2.627, 6.493], [6.928, 0.468, 10.602], [2.353, 1.746, 12.585], [5.816, 10.239, 8.127], [1.142, 0.468, 5.938], [5.23, 8.102, 12.809], [9.658, 3.0, 8.378], [8.339, 1.834, 12.23], [2.437, 2.69, 5.945], [3.517, 4.756, 12.825], [10.167, 6.987, 8.125], [7.869, 5.814, 11.012], [4.188, 3.754, 10.491], [5.734, 5.637, 13.862], [7.506, 3.908, 5.031], [0.888, 8.113, 10.255], [5.679, 10.421, 9.736], [3.308, 9.922, 7.248], [0.165, 2.785, 11.711], [5.055, 7.336, 6.086], [0.39, 9.593, 9.758], [9.077, 7.649, 9.111], [6.818, 5.637, 9.772], [6.1, 0.793, 13.129], [9.325, 9.221, 9.485], [3.692, 5.095, 11.259], [1.452, 8.335, 6.344], [1.031, 9.946, 8.345], [2.248, 7.252, 10.008], [2.17, 2.178, 10.058], [5.306, 8.948, 5.862], [2.307, 5.752, 10.659], [7.435, 6.704, 12.334], [5.923, 6.235, 5.22], [10.247, 4.506, 8.53], [1.723, 9.815, 6.923], [6.281, 4.722, 5.792], [6.855, 5.044, 7.281], [4.933, 3.802, 5.864], [8.547, 2.899, 7.2], [9.44, 5.187, 6.127], [0.447, 2.175, 7.793], [0.943, 2.064, 6.224], [4.836, 10.209, 6.821], [7.42, 0.503, 12.155], [9.088, 2.905, 11.309], [3.307, 7.733, 17.601], [9.326, 9.853, 20.353], [0.553, 6.312, 24.906], [0.548, 8.754, 24.968], [9.303, 2.366, 24.545], [2.299, 6.362, 22.947], [4.048, 6.311, 24.904], [2.3, 1.114, 22.963], [2.299, 7.608, 24.536], [3.441, 3.742, 19.625], [7.441, 5.374, 21.292], [9.299, 9.086, 23.154], [6.871, 7.788, 14.816], [5.802, 2.366, 24.545], [4.132, 2.088, 20.488], [5.792, 0.823, 20.808], [9.219, 7.899, 20.44], [2.462, 0.79, 20.795], [5.796, 6.366, 22.946], [4.067, 10.263, 21.383], [0.552, 4.949, 23.429], [2.3, 3.832, 23.148], [7.551, 8.754, 24.969], [0.55, 3.511, 24.964], [7.533, 10.332, 21.306], [9.3, 7.61, 24.538], [6.714, 2.434, 20.122], [2.484, 5.481, 19.054], [3.237, 3.651, 17.256], [7.852, 2.088, 15.066], [7.954, 9.632, 18.743], [0.545, 1.3, 18.476], [4.05, 10.201, 23.445], [0.609, 5.368, 21.315], [9.303, 6.362, 22.95], [9.986, 6.034, 16.245], [7.551, 10.202, 23.448], [5.802, 3.837, 23.15], [7.551, 1.069, 24.922], [2.301, 2.364, 24.546], [0.55, 10.201, 23.446], [9.304, 3.832, 23.146], [7.554, 4.948, 23.427], [0.554, 1.067, 24.922], [4.048, 8.752, 24.966], [9.294, 6.01, 20.746], [4.051, 1.066, 24.921], [3.946, 4.854, 21.266], [4.147, 7.406, 20.881], [1.532, 9.75, 16.247], [9.483, 1.613, 19.724], [5.801, 9.09, 23.158], [7.554, 3.511, 24.96], [5.801, 1.118, 22.963], [5.799, 7.608, 24.536], [5.558, 10.064, 19.088], [3.87, 5.923, 17.408], [0.612, 10.426, 21.285], [4.05, 4.948, 23.429], [2.299, 9.087, 23.154], [5.028, 5.051, 18.941], [9.301, 1.113, 22.964], [9.059, 4.75, 19.17], [7.548, 6.314, 24.9], [1.463, 8.029, 20.018], [1.611, 8.675, 18.19], [1.722, 2.525, 19.719], [0.462, 7.265, 17.289], [4.05, 3.509, 24.962], [8.213, 2.988, 19.064], [2.356, 6.538, 20.817], [5.595, 6.166, 20.62], [5.78, 1.525, 14.978], [9.804, 8.348, 13.138], [8.133, 9.645, 12.609], [0.884, 9.85, 14.931], [8.205, 6.95, 16.749], [1.383, 2.098, 16.798], [1.388, 8.972, 13.764], [7.106, 3.169, 17.208], [5.064, 3.267, 14.365], [10.399, 9.932, 18.543], [1.043, 0.892, 14.442], [8.888, 4.272, 15.743], [8.319, 2.975, 16.271], [9.836, 9.63, 14.848], [1.984, 3.41, 16.391], [2.394, 1.622, 14.127], [5.769, 6.371, 16.628], [6.442, 7.648, 19.347], [3.595, 0.859, 14.581], [6.591, 9.021, 18.695], [2.316, 3.045, 14.786], [6.824, 7.388, 16.361], [9.9, 6.772, 14.401], [1.078, 4.605, 16.325], [9.313, 2.252, 17.217], [2.254, 0.112, 18.913], [6.41, 8.742, 17.064]]}, "structure_after_r2SCAN": {"cell_angstrom": [10.5, 10.5, 30.0], "elements": "O Si O Si O O Si Si O Si O Si O O O O Si O O O O Si Si O O O Si O O O O O Si O O O O Si O O O O Si O O Si Si Si O O O Si O O Si O O O O O O Si Si O O O O O Si Si Si Si O Hf O O Hf O O O Hf Hf O O O Hf O Hf O Hf O O Hf O O O O Hf O O O O O Hf Hf O O Hf Hf O O Hf Hf O Hf O O Hf O O O O O O O O Hf O Hf O Hf O O O O O O Hf O O O Hf Hf Hf Po Po O P O O O O O O O O P O P P O O O P O P O O O O O", "tags": "001110000111110001010111100110010101011101101011111100110110000000000011112222222112121111212222121111112121222222222121111222211122121211112111111111111111111111111111111", "positions_angstrom": [[10.264, 2.8, 5.308], [2.263, 7.018, 6.853], [4.658, 6.249, 10.983], [4.192, 4.583, 14.078], [3.067, 8.212, 10.913], [3.798, 2.827, 8.097], [10.419, 5.594, 7.348], [8.931, 3.667, 5.817], [3.517, 6.931, 5.85], [4.595, 7.867, 11.238], [4.435, 1.004, 9.957], [3.669, 2.401, 9.64], [8.409, 4.319, 11.443], [5.397, 8.859, 10.263], [2.628, 7.058, 8.433], [5.298, 7.05, 7.673], [6.586, 6.3, 8.266], [3.335, 5.18, 15.257], [7.691, 7.498, 8.331], [9.008, 6.717, 10.471], [1.378, 5.684, 6.669], [1.218, 1.663, 11.237], [6.117, 6.876, 13.366], [9.034, 2.428, 9.725], [0.565, 0.222, 10.854], [4.754, 1.205, 6.156], [3.985, 2.627, 6.493], [6.866, 0.407, 10.604], [2.291, 1.56, 12.49], [5.816, 10.239, 8.127], [1.142, 0.468, 5.938], [5.116, 8.005, 12.765], [9.658, 3.0, 8.378], [8.255, 1.779, 12.204], [2.437, 2.69, 5.945], [3.308, 4.607, 12.703], [10.167, 6.987, 8.125], [7.816, 5.74, 10.973], [4.146, 3.729, 10.434], [5.491, 5.472, 13.701], [7.506, 3.908, 5.031], [0.797, 8.078, 10.202], [5.625, 10.39, 9.738], [3.308, 9.922, 7.248], [0.118, 2.745, 11.706], [5.055, 7.336, 6.086], [0.334, 9.577, 9.733], [9.072, 7.632, 9.128], [6.754, 5.608, 9.747], [6.003, 0.697, 13.102], [9.28, 9.215, 9.436], [3.565, 5.042, 11.182], [1.452, 8.335, 6.344], [1.031, 9.946, 8.345], [2.158, 7.227, 9.99], [2.109, 2.176, 10.016], [5.306, 8.948, 5.862], [2.185, 5.71, 10.586], [7.292, 6.566, 12.279], [5.923, 6.235, 5.22], [10.247, 4.506, 8.53], [1.723, 9.815, 6.923], [6.281, 4.722, 5.792], [6.855, 5.044, 7.281], [4.933, 3.802, 5.864], [8.547, 2.899, 7.2], [9.44, 5.187, 6.127], [0.447, 2.175, 7.793], [0.943, 2.064, 6.224], [4.836, 10.209, 6.821], [7.36, 0.413, 12.172], [9.036, 2.832, 11.307], [3.14, 7.517, 17.468], [9.08, 9.592, 20.098], [0.341, 5.881, 24.573], [0.336, 8.322, 24.635], [9.091, 1.934, 24.212], [2.087, 5.93, 22.615], [3.836, 5.879, 24.572], [2.088, 0.682, 22.631], [2.087, 7.176, 24.204], [3.267, 3.403, 19.332], [7.343, 4.803, 20.768], [9.087, 8.655, 22.822], [6.8, 7.537, 14.696], [5.59, 1.934, 24.212], [3.919, 1.774, 20.236], [5.558, 0.509, 20.528], [8.99, 7.634, 20.196], [2.259, 0.499, 20.533], [5.584, 5.934, 22.614], [3.844, 9.912, 21.049], [0.34, 4.517, 23.096], [2.088, 3.4, 22.815], [7.339, 8.322, 24.637], [0.338, 3.079, 24.631], [7.271, 9.97, 20.994], [9.088, 7.178, 24.205], [6.453, 2.149, 19.833], [2.273, 5.15, 18.768], [3.051, 3.263, 17.023], [7.638, 1.822, 15.031], [7.736, 9.354, 18.464], [0.259, 1.112, 18.324], [3.838, 9.769, 23.113], [0.388, 5.012, 20.951], [9.091, 5.93, 22.618], [9.685, 5.637, 16.642], [7.339, 9.77, 23.115], [5.59, 3.405, 22.818], [7.339, 0.637, 24.59], [2.089, 1.932, 24.213], [0.338, 9.769, 23.113], [9.092, 3.4, 22.813], [7.342, 4.516, 23.094], [0.342, 0.635, 24.589], [3.836, 8.321, 24.633], [9.135, 5.761, 20.42], [3.839, 0.635, 24.588], [3.757, 4.512, 20.957], [3.939, 7.057, 20.55], [1.544, 9.408, 16.015], [9.182, 1.494, 19.561], [5.589, 8.659, 22.825], [7.342, 3.079, 24.627], [5.589, 0.686, 22.631], [5.587, 7.177, 24.204], [5.325, 9.797, 18.819], [3.62, 5.704, 17.217], [0.39, 10.126, 20.95], [3.838, 4.516, 23.096], [2.087, 8.655, 22.822], [4.836, 4.777, 18.654], [9.089, 0.681, 22.632], [9.065, 4.756, 18.531], [7.336, 5.882, 24.568], [1.239, 7.73, 19.824], [1.444, 8.469, 18.03], [1.51, 2.28, 19.502], [0.257, 6.992, 17.288], [3.838, 3.078, 24.629], [7.96, 2.926, 18.991], [2.146, 6.206, 20.532], [5.393, 5.848, 20.346], [5.594, 1.358, 14.915], [9.463, 7.927, 13.396], [8.104, 9.578, 12.595], [0.725, 9.527, 14.803], [7.938, 6.754, 16.771], [1.125, 1.75, 16.589], [1.054, 8.595, 13.613], [6.872, 3.003, 17.114], [4.868, 3.089, 14.27], [10.165, 9.739, 18.299], [0.9, 0.54, 14.214], [8.607, 4.067, 15.551], [8.081, 2.803, 16.165], [9.689, 9.376, 14.948], [1.738, 3.079, 16.248], [2.227, 1.343, 14.02], [5.528, 6.121, 16.366], [6.236, 7.386, 19.129], [3.431, 0.619, 14.503], [6.364, 8.757, 18.463], [2.068, 2.772, 14.638], [6.607, 7.136, 16.236], [9.619, 6.425, 14.636], [0.838, 4.271, 16.265], [9.087, 2.153, 17.144], [2.023, -0.108, 18.643], [6.112, 8.491, 16.855]]}, "run_times": ["melt and quench of 2 cells with the learned potential PET-MAD, 64 runs (171 atoms): 2,550 to 6,141 s each on 4 vCPUs (AMD EPYC, Intel Xeon).", "r²SCAN relaxation, 126 runs (171 atoms): 370 to 3,231 s each on 16 vCPUs (AMD EPYC, Intel Xeon).", "HSE06 single point, 4 runs (171 atoms): 713 to 1,000 s each on 16 vCPUs (AMD EPYC)."]}